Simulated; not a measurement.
{"formula": "Mg2SBr2", "space_group": "R-3m", "property": "Bader charges", "method": {"name": "r²SCAN+rVV10, with Bader's analysis of the density", "program": "our DFT code", "known_error": "In our tests on over 100 crystals, our DFT code's and VASP's mean charges of an element differed by 0.01 e in the median, and by about 0.3 e at most, in perchlorates, where our DFT code's match a calculation with all the electrons."}, "notes": ["A Bader charge is not an oxidation state: in a salt it's usually smaller, and in an alloy it also counts how the atoms share the space.", "Our own script averages the atoms' charges, and gives any maximum of the density on a bond between two like atoms of a non-metal or metalloid to those atoms.", "The remaining notes are on the crystal's structure and ground state.", "The gap in r²SCAN+rVV10 is typically 20 to 30% too narrow, by our tests."], "values": {"mean_charges_e": {"Mg": 1.71, "S": -1.72, "Br": -0.85}, "mean_basin_volumes_Å3": {"Mg": 5.7, "S": 30.4, "Br": 35.6}}, "structure": {"cell": {"a": 3.749, "c": 27.881}, "sites": [["Mg", "6c", 0, 0, 0.3866], ["S", "3a", 0, 0, 0], ["Br", "6c", 0, 0, 0.2254]], "relaxed_in": "r²SCAN+rVV10", "starting_structure": "a calculated one from the Alexandria database"}, "ground_state": {"method": "r²SCAN+rVV10", "program": "our DFT code", "energy_above_hull_meV_per_atom": 8, "magnetic_order": "none"}, "notes_on_the_results": {"notes": ["The remaining notes are on the crystal's structure and ground state.", "The crystal's relaxation began in space group C2/m with 5 atoms in the primitive cell, and ended within 0.03 Å of the higher symmetry of space group R-3m."]}, "run_times": {"this_property": ["Our DFT code, r²SCAN+rVV10 single point with Bader charges (5 atoms, 363 k-points): 19 s on 4 vCPUs (Intel Xeon)."]}}